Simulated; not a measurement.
{"formula": "CoGeS", "space_group": "P2_1", "property": "relaxed structure and formation energy", "method": {"name": "r²SCAN", "program": "dft", "known_error": "On compounds other than oxides and halides in our tests, it missed measured formation enthalpies by 0.06 eV per atom and volumes by 1.6% on average. Its competing phases and elements may have used one too. Put on one zero, their energies agreed within 0.13 meV per atom in nine of ten, but about one magnetic run in fifty ended in another state."}, "notes": ["A learned potential took the relaxation's first steps, and DFT finished it. No distortion of lower symmetry was looked for, except any that an order of spins or orbitals brings, so the crystal may be unstable against one.", "The hull is built from a list of measured and predicted phases of these elements, in the same method. Most of those were relaxed by a learned potential and then loosely by DFT, which in a few left the potential's cell as it was.", "In our tests the cohesive energies of 22 transition metals missed by 0.4 eV per atom on average, and a compound carries its elements' errors in proportion.", "A label such as Co1 counts that element's sites, in the structure's order."], "caution": "Some of these results are doubtful; see the notes after them.", "structure": {"cell": {"a": 5.759, "b": 5.674, "c": 5.81, "beta": 115.2}, "sites": [["Co", "2a", 0.2108, 0, 0.4768], ["Co", "2a", 0.2444, 0.4979, 0.9496], ["Ge", "2a", 0.155, 0.1349, 0.0738], ["Ge", "2a", 0.3473, 0.6323, 0.384], ["S", "2a", 0.16, 0.3692, 0.5739], ["S", "2a", 0.3499, 0.8744, 0.8798]], "relaxed_in": "r²SCAN", "before_relaxation": {"source": "a calculated one from the Alexandria database", "space_group": "P2_1", "cell": {"a": 5.793, "b": 5.699, "c": 5.853, "beta": 115.18}, "sites": [["Co", "2a", 0.2092, 0, 0.4757], ["Co", "2a", 0.246, 0.4989, 0.9472], ["Ge", "2a", 0.1542, 0.1353, 0.0736], ["Ge", "2a", 0.3488, 0.6334, 0.3814], ["S", "2a", 0.1608, 0.3673, 0.5722], ["S", "2a", 0.3499, 0.8714, 0.878]]}}, "values": {"formation_energy_eV_per_atom": -0.359, "energy_above_hull_meV_per_atom": 20, "cohesive_energy_eV_per_atom": 4.21, "band_gap_eV": 0.5, "gap_is_direct": false, "least_direct_gap_eV": 0.6, "density_g_per_cm3": 6.33, "volume_Å3_per_atom": 14.31, "magnetic_order": "none", "dimensions_of_bonding": 3, "is_polar": true, "nearest_neighbours_Å": {"Co–S": 2.15, "Co–Ge": 2.31}, "neighbours": {"Co1": "3 S (1 at 2.16, 1 at 2.22 and 1 at 2.24 Å), 3 Ge (1 at 2.35, 1 at 2.37 and 1 at 2.44 Å) and 1 Co at 2.73 Å", "Co2": "3 S (1 at 2.15, 1 at 2.23 and 1 at 2.30 Å), 3 Ge (1 at 2.31, 1 at 2.38 and 1 at 2.46 Å) and 1 Co at 2.73 Å", "Ge1": "3 Co (1 at 2.31, 1 at 2.35 and 1 at 2.38 Å) and 1 S at 2.41 Å [1 more S at 3.06 Å]", "Ge2": "3 Co (1 at 2.37, 1 at 2.44 and 1 at 2.46 Å), 5 S (1 at 2.37 and 4 at 3.05 to 3.24 Å) and 1 Ge at 2.98 Å [1 more S at 3.32 Å]", "S1": "3 Co (1 at 2.15, 1 at 2.16 and 1 at 2.22 Å) and 2 Ge at 2.37 and 3.05 Å", "S2": "3 Co (1 at 2.23, 1 at 2.24 and 1 at 2.30 Å) and 1 Ge at 2.41 Å [SCo₃Ge tetrahedron, angles 102 to 121°]"}, "lowest_mixture_of_other_formulas": [{"formula": "Co2Ge3S3", "space_group": "R-3", "share_of_atoms": 0.667, "formation_energy_eV_per_atom": -0.415, "structure_is_from": "the Materials Project"}, {"formula": "CoGe", "space_group": "Pnma", "share_of_atoms": 0.167, "formation_energy_eV_per_atom": -0.104, "structure_is_by_analogy": true}, {"formula": "CoS", "space_group": "F-43m", "share_of_atoms": 0.167, "formation_energy_eV_per_atom": -0.51, "structure_is_from": "our own calculations"}], "energy_above_that_mixture_meV_per_atom": 20}, "notes_on_the_results": {"notes": ["With a gap as narrow as this crystal's, r²SCAN can put the wrong valley lowest, as it does in Ge.", "Through its 3 S, Co1 shares an edge with 1 Ge, and corners with 6 Co (Co–S–Co 79 to 125°) and 6 Ge. Through its 3 S, Co2 shares edges with 3 Ge, and corners with 6 Co (Co–S–Co 79 to 125°) and 4 Ge. Through its 1 S, Ge1 shares corners with 3 Co and 3 Ge (Ge–S–Ge 70 to 150°). Through its 5 S, Ge2 shares edges with 4 Co and 2 Ge, and corners with 7 Co and 7 Ge (Ge–S–Ge 70 to 150°).", "The formation energy is relative to ferromagnetic fcc Co (lower in r²SCAN than its usual form), diamond Ge and orthorhombic S₈.", "Another structure of this formula, one from Alexandria in space group P2_1/c, lies 2 meV per atom above the crystal, which counts as a tie, and has nearly the same volume.", "No moments survive from a start with parallel spins.", "The band gap is indirect, from a point near k = (0.37, 0.02, 0.14) to a point near k = (0.06, 0.01, −0.44). The least direct gap lies at a point near k = (0.06, 0, 0.47). Here k is in the reciprocal axes of the conventional cell.", "In r²SCAN, a gap as narrow as this crystal's is often half the real one, or less."]}, "run_times": {"relaxation_and_ground_state": ["The learned potential PET-OMat, first guess at the structure, which DFT may not use (12 atoms): 10 s on 4 vCPUs (AMD EPYC).", "r²SCAN single point, 3 runs (12 atoms): from 30 s (56 k-points, spin-polarised) to 41 s (256 k-points) on 4 vCPUs (AMD EPYC), summing to 1.9 min.", "r²SCAN relaxation (12 atoms, 5×5×5 k-mesh, 8 steps): 17 s on 16 vCPUs (AMD EPYC).", "r²SCAN single point with band energies, 2 runs (12 atoms, 150 k-points): 13 s (bands at 76 k-points) and 48 s (bands at 224 k-points) on 16 vCPUs (AMD EPYC).", "r²SCAN single point with band energies (12 atoms, 150 k-points, bands at 44 k-points): 33 s on 4 vCPUs (AMD EPYC).", "Together these used 31 vCPU-minutes."]}}